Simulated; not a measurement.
{"formula": "Ag2Cl2F", "space_group": "Cc", "property": "orbital make-up of the electronic states", "method": {"name": "r²SCAN, with Löwdin's projections of the states", "program": "our DFT code", "known_error": "In our tests on 61 crystals, our DFT code and VASP agreed within 0.05 eV on a centre and 1 point on a share nine times in ten, but another choice of orbitals often changes a share by 10 to 60% of itself, and typically moves a centre by 0.1 eV, or by 0.3 for an early metal's d and 0.7 for a metal's p."}, "notes": ["Our DFT code projects the states on free atoms' orbitals, made orthogonal by Löwdin's method, and our own script averages over energy, so counts and shares are approximate.", "A shell's centre is the mean energy of the middle 80% of its filled states, over all its element's atoms, and its marks are the means around their 10% and 90% points. Its count includes its share of the bonds, so a formally empty shell has one too.", "What a shell has below the lowest energy that is counted, as in the 2s bands of N, O and F, is left out, so its count can be short.", "Energies are from the Fermi level, and states are counted down to −12 eV. A shell may have gaps between its marks, so its centre is a mean and needn't be a level. Weight in a distant band can pull a mark far out, and the centre too.", "Densities of states are of both spins, and are converged to about 5%, except beside narrow peaks and in dips. Those at the Fermi level are averaged over about 0.1 eV, so beside a steep edge they take in its tail.", "The rest of the states lies in shells that aren't named, such as most elements' outer s, or in no orbital, as between the atoms. Most metals' empty p shells aren't projected on, so their neighbours' counts and shares take in part of that weight.", "The remaining notes are on the crystal's structure and ground state.", "Without a U, r²SCAN can turn an insulating oxide or halide with moments into a metal.", "r²SCAN can give a metal moments that are too large, or that the real one lacks, and can choose the wrong order."], "structure": {"cell": {"a": 10.898, "b": 6.343, "c": 6.901, "beta": 122.31}, "sites": [["Ag", "4a", 0, 0.2, 0], ["Ag", "4a", 0.2011, 0.2653, 0.577], ["Cl", "4a", 0.1064, 0.4129, 0.8108], ["Cl", "4a", 0.266, 0.0806, 0.3033], ["F", "4a", 0.4486, 0.4066, 0.7531]], "relaxed_in": "r²SCAN", "starting_structure": "a calculated one from the Alexandria database"}, "values": {"filled_shells": {"Ag 4d": {"electrons_per_atom": 9.7, "centre_eV": -2.56, "lower_mark_eV": -4.5, "upper_mark_eV": -1.0}, "Cl 3p": {"electrons_per_atom": 5.5, "centre_eV": -3.15, "lower_mark_eV": -5.0, "upper_mark_eV": -0.8}, "F 2p": {"electrons_per_atom": 5.7, "centre_eV": -3.14, "lower_mark_eV": -4.6, "upper_mark_eV": -1.0}}, "states_at_the_fermi_level_per_eV_per_atom": 0.53, "mean_states_per_eV_per_atom_in_ranges_from_the_fermi_level": {"−1.5 to 0 eV": 0.9, "−0.3 to 0 eV": 0.66, "0 to 0.3 eV": 0.5, "0 to 1.5 eV": 0.13}, "shares_at_the_fermi_level_percent": {"Ag 4d": 46, "Cl 3p": 44, "F 2p": 8, "the rest": 2}, "states_at_the_fermi_level_per_eV_per_atom_of_its_element": {"Ag 4d": 0.62, "Cl 3p": 0.58, "F 2p": 0.21}}, "ground_state": {"method": "r²SCAN", "program": "our DFT code", "energy_above_hull_meV_per_atom": 36, "magnetic_order": "ferromagnetic"}, "notes_on_the_results": {"notes": ["Within 1.5 eV of the Fermi level the density of states, per eV and atom and averaged over about 0.1 eV, is highest (1.29) at the lower end of that range. Within 1.5 eV of the Fermi level it is lowest (0.000) at the upper end of that range."]}, "run_times": {"this_property": ["Our DFT code, r²SCAN single point with density of states (10 atoms, 8×8×8 k-mesh, 14×14×14 k-mesh for the density of states, spin-polarised): 8.3 min on 16 vCPUs (Intel Xeon)."]}}